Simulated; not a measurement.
{"formula": "CoSb2Se4", "space_group": "C2/m", "property": "band gap", "method": {"name": "HSE06, without phonons or spin–orbit coupling, but for the values that name the coupling", "program": "dft", "known_error": "In our tests on 44 magnetic insulators of 3d metals, HSE06 missed the measured gap, mostly an edge of absorption, by 0.7 eV on average, and was usually too wide."}, "notes": ["Whether the gap is direct is judged in the zone of the magnetic cell, which is twice as large as the crystal's primitive cell and folds its bands.", "HSE06 can open a false gap in a magnetic chalcogenide, pnictide or intermetallic compound of V, Cr, Fe, Co or Ni that is really a metal, or make a real gap far too wide: in one of our tests three times the measured one.", "That is with the moments along c, and is only an estimate, since a magnet's band edges may be other states in the two methods.", "The remaining notes are on the crystal's structure and ground state.", "r²SCAN+rVV10 can choose the wrong magnetic order, or give one to a crystal that really has none."], "values": {"band_gap_eV": 1.27, "gap_type": "indirect", "least_direct_gap_eV": 1.49, "band_gap_with_spin_orbit_eV": 1.26}, "structure": {"cell": {"a": 12.669, "b": 3.943, "c": 15.395, "beta": 114.13}, "sites": [["Co", "2a", 0, 0, 0], ["Co", "2d", 0, 0.5, 0.5], ["Sb", "4i", 0.1467, 0, 0.3747], ["Sb", "4i", 0.223, 0, 0.8672], ["Se", "4i", 0.1494, 0, 0.1662], ["Se", "4i", 0.1489, 0, 0.547], ["Se", "4i", 0.3874, 0, 0.0403], ["Se", "4i", 0.4853, 0, 0.3283]], "relaxed_in": "r²SCAN+rVV10", "starting_structure": "a guess, made by putting other elements into another crystal's structure, and relaxing or resizing it with learned potentials"}, "ground_state": {"method": "r²SCAN+rVV10", "program": "dft", "energy_above_hull_meV_per_atom": 59, "band_gap_eV": 0.46, "band_gap_with_spin_orbit_eV": 0.45, "magnetic_order": "antiferromagnetic"}, "notes_on_the_results": {"notes": ["HSE06's result is from a start with the d or f orbitals filled another way.", "From the usual start a spin shrank or turned over, and the run ended 42 meV per atom higher, with no atom moved.", "The gap with spin–orbit coupling is HSE06's, less the 0.01 eV that the coupling takes from the gap in r²SCAN+rVV10 on this structure."]}, "run_times": {"this_property": ["HSE06 single point with band energies, 2 runs (28 atoms, 15 k-points, bands at 10 k-points, spin-polarised): 88 s to 2.5 min each on 32 vCPUs (AMD EPYC).", "PBEsol+U single point, 2 runs (28 atoms, 4 k-points, spin-polarised): 13 to 18 s each on 4 vCPUs (AMD EPYC).", "PBEsol+U search for the lowest filling of the orbitals (28 atoms, 4 k-points, spin-polarised, light settings): 15 min on 4 vCPUs (AMD EPYC).", "Together these used 3.2 vCPU-hours."]}}